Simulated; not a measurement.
{"formula": "Ti6Au2ON", "space_group": "Fm-3m", "property": "magnetic moments under pressure", "method": {"name": "r²SCAN, from cells of slightly less and more volume with the shape and atoms relaxed, at 0 K", "program": "dft", "known_error": "In our tests of r²SCAN on three strongly magnetic metals, the net moment's fall with pressure was within 12% of the measured one in two of them, but three times too small in YFe₂, and in 29 crystals whose d ln m/d ln V was 1 or more, another meta-GGA found no magnetic order in half, and typically differed by a factor of two in the rest."}, "notes": ["The values leave out spin–orbit coupling.", "The remaining notes are on the crystal's structure and ground state.", "r²SCAN can give a metal moments that are too large, or that the real one lacks, and can choose the wrong order."], "values": {"log_moment_slope_with_log_volume": 1.5, "hydrostatic_bulk_modulus_GPa": 185}, "structure": {"cell": {"a": 8.233}, "sites": [["Ti", "24e", 0.2523, 0, 0], ["Au", "8c", 0.25, 0.25, 0.25], ["O", "4a", 0, 0, 0], ["N", "4b", 0.5, 0.5, 0.5]], "relaxed_in": "r²SCAN", "starting_structure": "a calculated one from the Alexandria database"}, "ground_state": {"method": "r²SCAN", "program": "dft", "energy_above_hull_meV_per_atom": 0, "magnetic_order": "ferromagnetic"}, "notes_on_the_results": {"notes": ["With 2% less and more volume (steps of 0.02 in ln V), and the shape and atoms relaxed, in the same magnetic order, the pressure changes by +3.86 and −3.52 GPa, which is a bulk modulus of 185 GPa.", "The integral of the spin density's size, which is 0.35 μB per atom, changes by −2.81% when squeezed and by +3.18% when stretched, so d ln m/d ln V is 1.50. The net moment changes by −0.070 and +0.081 μB per formula unit."]}, "run_times": {"this_property": ["r²SCAN relaxation in a fixed cell, 3 runs (10 atoms, 9×9×9 k-mesh, spin-polarised, 3 steps): 12 to 15 s each on 16 vCPUs (AMD EPYC), summing to 39 s."]}}